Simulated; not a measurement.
{"formula": "ZrFe4Sn", "space_group": "F-43m", "property": "magnetic moments under pressure", "method": {"name": "r²SCAN, from cells of slightly less and more volume with the shape and atoms relaxed, at 0 K", "program": "dft", "known_error": "In our tests of r²SCAN on three strongly magnetic metals, the net moment's fall with pressure was within 12% of the measured one in two of them, but three times too small in YFe₂, and in 29 crystals whose d ln m/d ln V was 1 or more, another meta-GGA found no magnetic order in half, and typically differed by a factor of two in the rest."}, "notes": ["The values leave out spin–orbit coupling.", "The remaining notes are on the crystal's structure and ground state.", "r²SCAN puts the magnetic metals Cr, Fe and Co too low in energy beside many of their compounds, so one that has been made can seem unstable, most of all where that element is among its competing phases.", "r²SCAN can give a metal moments that are too large, or that the real one lacks, and can choose the wrong order."], "caution": "Some of these results are doubtful; see the notes after them.", "structure": {"cell": {"a": 7.111}, "sites": [["Zr", "4a", 0, 0, 0], ["Fe", "16e", 0.6266, 0.6266, 0.6266], ["Sn", "4c", 0.25, 0.25, 0.25]], "relaxed_in": "r²SCAN", "starting_structure": "a calculated one from the Open Quantum Materials Database"}, "values": {"log_moment_slope_with_log_volume": 0.96, "hydrostatic_bulk_modulus_GPa": 112}, "ground_state": {"method": "r²SCAN", "program": "dft", "energy_above_hull_meV_per_atom": 65, "magnetic_order": "ferrimagnetic"}, "notes_on_the_results": {"notes": ["With 2% less and more volume (steps of 0.02 in ln V), and the shape and atoms relaxed, in the same magnetic order, the pressure changes by +2.01 and −2.45 GPa, which is a bulk modulus of 112 GPa.", "The integral of the spin density's size, which is 2.13 μB per atom, changes by −2.32% when squeezed and by +1.54% when stretched, so d ln m/d ln V is 0.96. The net moment changes by −0.376 and +0.160 μB per formula unit.", "Its elastic constants give a hydrostatic bulk modulus of 120 GPa instead, so the modulus and any slopes are rough."]}, "run_times": {"this_property": ["r²SCAN relaxation in a fixed cell, 3 runs (6 atoms, 1,024 k-points, spin-polarised): from 10 s (2 steps) to 12 s (3 steps) on 16 vCPUs (AMD EPYC), summing to 34 s."]}}